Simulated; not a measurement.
{"formula": "La2Ir3CuSn4", "space_group": "P-4m2", "property": "relaxed structure and formation energy", "method": {"name": "r²SCAN", "program": "dft", "known_error": "On alloys and other crystals with few anions or none in our tests, it missed measured formation enthalpies by 0.05 eV per atom and volumes by 1.5% on average. Its competing phases and elements may have used any of our builds. Put on one zero, their energies agreed within 0.13 meV per atom in nine of ten, but about one magnetic run in fifty ended in another state."}, "notes": ["A learned potential took the relaxation's first steps, and DFT finished it. No distortion of lower symmetry was looked for, except any that an order of spins or orbitals brings, so the crystal may be unstable against one.", "The values with spin–orbit coupling rest on a further run, with no atom moved. All the others leave it out.", "The hull is built from a list of measured and predicted phases of these elements, in the same method. Most of those were relaxed by a learned potential and then loosely by DFT, which in a few left the potential's cell as it was.", "In our tests the cohesive energies of 22 transition metals missed by 0.4 eV per atom on average, and a compound carries its elements' errors in proportion.", "The states at the Fermi level are averaged over about 0.1 eV.", "A label such as Ir1 counts that element's sites, in the structure's order.", "The formation energy is relative to double hcp La, fcc Ir, fcc Cu and grey Sn.", "Our list of phases has no other structure of this formula, so none was compared.", "r²SCAN puts grey tin, the reference for Sn, about 0.1 eV per atom too far below white tin, the metal (against the real difference in Mehl et al., arXiv:2010.07168). So a metal's formation energy can be about 0.1 eV too high for each Sn atom, as our fit to measured intermetallics also finds, with a wide scatter. That changes its energy above the hull only where elemental Sn is a competing phase."], "structure": {"cell": {"a": 4.534, "c": 10.713}, "sites": [["La", "2g", 0, 0.5, 0.2494], ["Ir", "1a", 0, 0, 0], ["Ir", "2g", 0, 0.5, 0.6311], ["Cu", "1b", 0.5, 0.5, 0], ["Sn", "1c", 0.5, 0.5, 0.5], ["Sn", "1d", 0, 0, 0.5], ["Sn", "2g", 0, 0.5, 0.8733]], "relaxed_in": "r²SCAN", "before_relaxation": {"source": "a calculated one from the Alexandria database", "space_group": "P-4m2", "cell": {"a": 4.564, "c": 10.788}, "sites": [["La", "2g", 0, 0.5, 0.2505], ["Ir", "1a", 0, 0, 0], ["Ir", "2g", 0, 0.5, 0.6317], ["Cu", "1b", 0.5, 0.5, 0], ["Sn", "1c", 0.5, 0.5, 0.5], ["Sn", "1d", 0, 0, 0.5], ["Sn", "2g", 0, 0.5, 0.8735]]}}, "values": {"formation_energy_eV_per_atom": -0.616, "energy_above_hull_meV_per_atom": 36, "cohesive_energy_eV_per_atom": 5.23, "band_gap_eV": 0.0, "states_at_fermi_level_per_eV_per_atom": 0.58, "unenhanced_sommerfeld_coefficient_mJ_per_K2_per_mol_of_atoms": 1.37, "density_g_per_cm3": 10.5, "volume_Å3_per_atom": 22.02, "magnetic_order": "none", "formation_energy_with_spin_orbit_eV_per_atom": -0.607, "band_gap_with_spin_orbit_eV": 0.0, "states_at_fermi_level_with_spin_orbit_per_eV_per_atom": 0.61, "dimensions_of_bonding": 3, "is_polar": false, "nearest_neighbours_Å": {"Ir–Sn": 2.59, "Cu–Sn": 2.64, "La–Ir": 3.45}, "neighbours": {"La": "6 Ir (4 at 3.45 and 2 at 3.50 Å), 8 Sn (4 at 3.46 and 4 at 3.51 Å) and 2 Cu at 3.50 Å [1 more Sn at 4.03 Å]", "Ir1": "4 Sn at 2.64 Å, 4 Cu at 3.21 Å and 4 La at 3.50 Å", "Ir2": "5 Sn (1 at 2.59 and 4 at 2.67 Å) and 4 La at 3.45 Å", "Cu": "4 Sn at 2.64 Å, 4 Ir at 3.21 Å and 4 La at 3.50 Å", "Sn1 and Sn2": "4 Ir at 2.67 Å, 4 Sn at 3.21 Å and 4 La at 3.51 Å [distorted cuboctahedron]", "Sn3": "3 Ir (1 at 2.59 and 2 at 2.64 Å), 2 Cu at 2.64 Å and 4 La at 3.46 Å [1 more La at 4.03 Å]"}, "lowest_mixture_of_other_formulas": [{"formula": "LaIr2Sn2", "space_group": "P4/nmm", "share_of_atoms": 0.5, "formation_energy_eV_per_atom": -0.68, "structure_is_by_analogy": true}, {"formula": "LaIrSn2", "space_group": "Cmcm", "share_of_atoms": 0.4, "formation_energy_eV_per_atom": -0.779, "structure_is_by_analogy": true}, {"formula": "Cu", "share_of_atoms": 0.1}], "energy_above_that_mixture_meV_per_atom": 36}, "notes_on_the_results": {"notes": ["No lower state came from starting with parallel or opposed spins."]}, "run_times": {"relaxation_and_ground_state": ["The learned potential PET-MAD, first guess at the structure, which DFT may not use (10 atoms): 12 s on 4 vCPUs (AMD EPYC).", "r²SCAN single point, 8 runs: from 11 s (10 atoms, 144 k-points, light settings) to 64 s (20 atoms, 72 k-points, spin-polarised, light settings) on 4 vCPUs (AMD EPYC), summing to 4.0 min.", "r²SCAN single point (20 atoms, 72 k-points, spin-polarised, light settings): 25 s on 16 vCPUs (AMD EPYC).", "r²SCAN relaxation (10 atoms, 192 k-points, 6 steps): 17 s on 16 vCPUs (AMD EPYC).", "r²SCAN single point with band energies (10 atoms, 196 k-points, bands at 121 k-points): 17 s on 16 vCPUs (AMD EPYC).", "r²SCAN single point with density of states (10 atoms, 147 k-points, 1,176-point k-mesh for the density of states): 13 s on 16 vCPUs (AMD EPYC).", "r²SCAN+SOC single point with density of states (10 atoms, 147 k-points, 1,176-point k-mesh for the density of states): 52 s on 16 vCPUs (AMD EPYC).", "Together these used 50 vCPU-minutes."]}}